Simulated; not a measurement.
{"formula": "HfC", "space_group": "Fm-3m", "property": "the elastic constants, and the bulk, shear and Young's moduli, in HSE06+D3", "method": {"name": "small strains in HSE06, starting from the crystal as relaxed in HSE06+D3", "program": "dft", "run_in": "HSE06+D3", "as_run": ["The DFT code strained the relaxed crystal in HSE06+D3. Its stresses are corrected for a coarse k-mesh by runs of r²SCAN+rVV10. r²SCAN has next to no gap there, so that correction is rough."], "in_general": "The crystal is relaxed in HSE06, with D3 dispersion if its ground state is in HSE06+D3 or has layers, chains or molecules, and strained slightly along each independent direction, in its magnetic order. Each cell's atoms are relaxed on a coarse k-mesh, and r²SCAN's change of stress on a fine one corrects for that, except in magnetic, correlated or nearly gapless insulators. The moduli are Hill's means at 0 K. The DFT code relaxes the crystal and each strained cell's atoms, and gives the stresses. Our own scripts combine them and fit the constants."}, "caution": "Some of these results are doubtful; see the notes after them.", "values": {"bulk_modulus_in_HSE06+D3_in_GPa": 261, "shear_modulus_in_HSE06+D3_in_GPa": 215, "Young's_modulus_in_HSE06+D3_in_GPa": 506}, "structure": {"cell": {"a": 4.599}, "sites": [["Hf", "4a", 0, 0, 0], ["C", "4b", 0.5, 0.5, 0.5]], "relaxed_in": "HSE06+D3", "starting_structure": "a calculated one from the Materials Project"}, "notes_on_the_results": {"notes": ["The DFT code strained the relaxed crystal in HSE06+D3. Its stresses are corrected for a coarse k-mesh by runs of r²SCAN+rVV10. r²SCAN has next to no gap there, so that correction is rough.", "Elastic constants in GPa (atoms relaxed under strains of about 2%): C₁₁ = 581, C₁₂ = 101, C₄₄ = 200.", "A polycrystal, by Hill's mean: bulk modulus 261 GPa, shear modulus 215 GPa, Young's modulus 506 GPa, Poisson's ratio 0.18.", "With 2,744 k-points on the coarse mesh in place of 1,728, the bulk and shear moduli are 261 and 215 GPa, and single strains' stiffnesses move by up to 1%.", "Held at the hybrid's lattice and not its own, and with its atoms relaxed, r²SCAN+rVV10 gives a bulk modulus of 270 GPa and a shear modulus of 207 GPa."], "on_the_method": {"caveats": ["With 2,744 k-points on the coarse mesh in place of 1,728, the bulk and shear moduli are 261 and 215 GPa, and single strains' stiffnesses move by up to 1%."]}}, "run_times": {"this_calculation": ["r²SCAN+rVV10 relaxation in a fixed cell for the elastic constants (2 atoms, 25×25×25 k-mesh, 1 step): 6 s on 4 vCPUs (AMD EPYC).", "r²SCAN+rVV10 relaxation in a fixed cell for the elastic constants, 2 runs (2 atoms, 25×25×25 k-mesh, 1 step): 18 to 22 s each on 16 vCPUs.", "HSE06+D3 relaxation in a fixed cell for the elastic constants, 2 runs (2 atoms, 12×12×12 k-mesh, 1 step): 47 to 53 s each on 16 vCPUs (AMD EPYC).", "r²SCAN+rVV10 single point for the elastic constants, 6 runs (2 atoms): from 3 s (12×12×12 k-mesh) to 15 s (25×25×25 k-mesh) on 4 vCPUs, summing to 48 s.", "HSE06+D3 single point for the elastic constants, 2 runs (2 atoms, 14×14×14 k-mesh): 2.3 to 2.6 min each on 16 vCPUs (Intel Xeon).", "Together these used 2.0 vCPU-hours."]}}